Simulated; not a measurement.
{"material": "amorphous Ba₀.₇Zr₀.₃O₁.₃ on Si", "family": "amorphous insulators on silicon, germanium and other cubic channels", "design": {"channel": "Si", "host": "Ba", "guest": "Zr", "share": 0.3, "nitrogen": 0}, "what": "one periodic stack of amorphous Ba₀.₇Zr₀.₃O₁.₃ and Si(001), with two interfaces", "formula": "Ba31Zr13O73Si88", "method": "A stack is periodic, with two abrupt interfaces on Si(001), and has no native oxide, interlayer, hydrogen or fixed charge. The insulator has just enough extra anions to take the electrons of the faces' cut bonds. The insulator was melted and quenched between the faces by the learned potential PET-MAD, with every mass set to 25 u, under restraints that keep the channel whole, its back bonds free of anions, the anions apart and the film unpolarised. Then r²SCAN relaxed it for up to about eight steps at one k-point, with the channel's inner planes held, and lined up the two sides by the potentials at their atoms. The insulator's edges are medians over 6 cells of the glass alone, which PET-MAD quenched and r²SCAN relaxed. They are from PBE0 with 1/ε∞ of exact exchange, in one snapshot of PET-MAD's zero-point and 300 K vibrations. The channel's edges are HSE06's at r²SCAN's lattice, with the valence edge raised as spin–orbit coupling raises r²SCAN's. The code is our DFT code, but for the channel's lattice and spin–orbit shift and the glass's ε∞, which are VASP's.", "check_against_measurements": {"summary": "This method failed its check, against internal photoemission from one group on 12 channels and photoemission from seven groups on silicon. Between channels, a change in the insulator's conduction edge over the channel's valence edge was 0.68 eV off (root mean square), where 0.5 was allowed and predicting no change gives 0.70. A change of insulator was 0.69 eV off for electrons, against 0.64, and 0.87 for holes, against 0.92. Without silica, both were about twice as far off as predicting no change. Against internal photoemission, the conduction edges of insulators other than silica lay 0.5 eV too low on silicon, on average, and 0.5 eV too high on germanium. Barriers for holes were 0.7 eV too high on average, and Al₂O₃'s and HfO₂'s on silicon 0.9 to 2.3 eV too high. Nine of the alloy channels weren't compared, SiGe among them. The channel's gap, which the barrier for electrons subtracts, is unchecked, as are the density, the permittivity and the bonds.", "properties": {}}, "caveats": ["The potential feels no long-range field, and it sets where the ions near the interface end up, and so the interface's dipole. Melting eight pairs again in r²SCAN moved their mean barriers by up to 0.7 eV, and the standard errors leave that out.", "A stack has a gap if r²SCAN gives it over 0.3 eV at its one k-point. The others are averaged in, and the mean is unsound if they are the majority.", "By our own rule, a cell is partly crystallised if its cations' strongest Bragg peak is over half a perfect crystal's. Glassy ones have 0.15 to 0.4 of it, and some lie between.", "The hybrid's gaps of these glasses can miss those of real films by about 2 eV either way. Silica's is 9.9 eV against a measured 8.9 (Afanas'ev and Stesmans, 2000)."], "this_stack": {"electron_barrier_ev": 1.209, "hole_barrier_ev": 2.559, "r2scan_gap_at_one_k_point_ev": 1.114}, "mean_of_all_stacks": {"electron_barrier_ev": 1.215, "hole_barrier_ev": 2.553, "percent_with_a_gap": 90.0}, "partly_crystallised": false, "strongest_bragg_peak_of_the_cations": 0.243, "mean_atom_of_the_channel_faces": {"bonds_to_insulator_anions": 2.062, "bonds_to_insulator_cations": 0.0, "bonds_along_the_face": 0.0, "share_with_under_four_bonds": 0.0}, "largest_force_left_ev_angstrom": 0.221, "quench_ps": 13.8, "structure_from_learned_potential": {"lattice_angstrom": [[10.88, 0.0, 0.0], [0.0, 10.88, 0.0], [0.0, 0.0, 35.692]], "sites_fractional": [["Si", 0.0188, 0.0128, 0.3832], ["Si", 0.2242, 0.2259, 0.3844], ["Si", 0.9755, 0.4672, 0.3849], ["Si", 0.2615, 0.7587, 0.3841], ["Si", 0.4771, 0.9623, 0.3831], ["Si", 0.7554, 0.2741, 0.3765], ["Si", 0.5232, 0.5128, 0.3798], ["Si", 0.7277, 0.7287, 0.3763], ["Si", 0.1211, 0.3689, 0.3451], ["Si", 0.3743, 0.1199, 0.3474], ["Si", 0.1258, 0.8718, 0.3447], ["Si", 0.3689, 0.6184, 0.3451], ["Si", 0.6248, 0.3813, 0.3381], ["Si", 0.8708, 0.1194, 0.345], ["Si", 0.6181, 0.8707, 0.3408], ["Si", 0.8797, 0.6181, 0.3446], ["Si", 0.9964, 0.2462, 0.3057], ["Si", 0.2504, 0.9998, 0.306], ["Si", 0.0005, 0.7487, 0.3061], ["Si", 0.2455, 0.4956, 0.3062], ["Si", 0.4954, 0.2455, 0.306], ["Si", 0.7473, 0.9985, 0.3052], ["Si", 0.4928, 0.7432, 0.3045], ["Si", 0.7543, 0.5043, 0.3031], ["Si", 0.125, 0.125, 0.2667], ["Si", 0.375, 0.375, 0.2667], ["Si", 0.125, 0.625, 0.2667], ["Si", 0.375, 0.875, 0.2667], ["Si", 0.625, 0.125, 0.2667], ["Si", 0.875, 0.375, 0.2667], ["Si", 0.625, 0.625, 0.2667], ["Si", 0.875, 0.875, 0.2667], ["Si", 0.0, 0.0, 0.2286], ["Si", 0.25, 0.25, 0.2286], ["Si", 0.0, 0.5, 0.2286], ["Si", 0.25, 0.75, 0.2286], ["Si", 0.5, 0.0, 0.2286], ["Si", 0.75, 0.25, 0.2286], ["Si", 0.5, 0.5, 0.2286], ["Si", 0.75, 0.75, 0.2286], ["Si", 0.125, 0.375, 0.1905], ["Si", 0.375, 0.125, 0.1905], ["Si", 0.125, 0.875, 0.1905], ["Si", 0.375, 0.625, 0.1905], ["Si", 0.625, 0.375, 0.1905], ["Si", 0.875, 0.125, 0.1905], ["Si", 0.625, 0.875, 0.1905], ["Si", 0.875, 0.625, 0.1905], ["Si", 0.0, 0.25, 0.1524], ["Si", 0.25, 0.0, 0.1524], ["Si", 0.0, 0.75, 0.1524], ["Si", 0.25, 0.5, 0.1524], ["Si", 0.5, 0.25, 0.1524], ["Si", 0.75, 0.0, 0.1524], ["Si", 0.5, 0.75, 0.1524], ["Si", 0.75, 0.5, 0.1524], ["Si", 0.125, 0.125, 0.1143], ["Si", 0.375, 0.375, 0.1143], ["Si", 0.125, 0.625, 0.1143], ["Si", 0.375, 0.875, 0.1143], ["Si", 0.625, 0.125, 0.1143], ["Si", 0.875, 0.375, 0.1143], ["Si", 0.625, 0.625, 0.1143], ["Si", 0.875, 0.875, 0.1143], ["Si", 0.9994, 0.0005, 0.0747], ["Si", 0.2465, 0.2542, 0.0785], ["Si", 0.9985, 0.5008, 0.0762], ["Si", 0.2547, 0.7467, 0.0737], ["Si", 0.5035, 0.9982, 0.0765], ["Si", 0.7475, 0.2516, 0.0734], ["Si", 0.4997, 0.5016, 0.0744], ["Si", 0.744, 0.7548, 0.0773], ["Si", 0.1252, 0.3752, 0.0391], ["Si", 0.377, 0.1341, 0.0428], ["Si", 0.1255, 0.8712, 0.0359], ["Si", 0.3837, 0.6268, 0.0321], ["Si", 0.6203, 0.3777, 0.0338], ["Si", 0.8749, 0.1266, 0.0348], ["Si", 0.6157, 0.8656, 0.0376], ["Si", 0.8669, 0.6261, 0.0407], ["Si", 0.0276, 0.2325, 0.999], ["Si", 0.243, 0.0261, 0.0051], ["Si", 0.9684, 0.7621, 0.0012], ["Si", 0.2607, 0.4782, 0.9984], ["Si", 0.466, 0.2706, 0.9986], ["Si", 0.7605, 0.9757, 0.0021], ["Si", 0.512, 0.688, 0.9777], ["Si", 0.7426, 0.516, 0.9983], ["O", 0.2515, 0.4478, 0.7069], ["O", 0.8866, 0.5788, 0.8995], ["Ba", 0.7503, 0.0248, 0.4426], ["O", 0.517, 0.5478, 0.7462], ["Ba", 0.3498, 0.8368, 0.8474], ["O", 0.3436, 0.0652, 0.705], ["O", 0.3004, 0.2938, 0.861], ["Ba", 0.5568, 0.9815, 0.7351], ["O", 0.8662, 0.3632, 0.3949], ["O", 0.5831, 0.4173, 0.5766], ["Zr", 0.999, 0.4885, 0.9362], ["O", 0.4951, 0.4613, 0.4219], ["O", 0.058, 0.4282, 0.8043], ["O", 0.2592, 0.2723, 0.426], ["Ba", 0.2219, 0.7748, 0.9428], ["O", 0.5435, 0.9665, 0.5263], ["O", 0.4928, 0.2918, 0.4911], ["Zr", 0.8945, 0.5061, 0.6461], ["O", 0.0837, 0.4173, 0.8934], ["Ba", 0.7131, 0.2296, 0.5485], ["Ba", 0.3804, 0.3117, 0.5622], ["O", 0.1012, 0.8688, 0.8167], ["O", 0.9396, 0.3216, 0.5352], ["Zr", 0.5109, 0.0061, 0.9481], ["Ba", 0.375, 0.0995, 0.4701], ["O", 0.6207, 0.627, 0.389], ["Ba", 0.8289, 0.1626, 0.9079], ["O", 0.8232, 0.4549, 0.9648], ["O", 0.6995, 0.2719, 0.8622], ["Ba", 0.7859, 0.7849, 0.9231], ["O", 0.89, 0.9396, 0.882], ["O", 0.9956, 0.6949, 0.961], ["O", 0.7904, 0.9221, 0.7135], ["O", 0.2165, 0.6839, 0.8782], ["Ba", 0.0316, 0.1146, 0.5969], ["O", 0.0668, 0.5382, 0.6631], ["O", 0.8685, 0.8731, 0.9891], ["Ba", 0.4963, 0.1776, 0.8394], ["O", 0.7592, 0.2377, 0.4791], ["O", 0.6882, 0.5074, 0.4797], ["Ba", 0.2696, 0.4848, 0.4531], ["O", 0.3551, 0.3651, 0.9832], ["O", 0.6512, 0.6201, 0.977], ["O", 0.7687, 0.783, 0.4164], ["Ba", 0.1984, 0.0096, 0.7569], ["O", 0.972, 0.9623, 0.423], ["Ba", 0.6691, 0.4732, 0.8991], ["O", 0.8411, 0.4108, 0.689], ["O", 0.2829, 0.0765, 0.5346], ["Ba", 0.5215, 0.6132, 0.6134], ["O", 0.3246, 0.9928, 0.9673], ["Zr", 0.0588, 0.4283, 0.5612], ["Zr", 0.652, 0.5797, 0.705], ["Ba", 0.7659, 0.5522, 0.5487], ["O", 0.4984, 0.0105, 0.8957], ["O", 0.7038, 0.0186, 0.9608], ["O", 0.6817, 0.7604, 0.5781], ["Zr", 0.3899, 0.9776, 0.5669], ["O", 0.0249, 0.5026, 0.4264], ["O", 0.504, 0.1949, 0.9609], ["Ba", 0.4354, 0.3203, 0.7282], ["O", 0.3697, 0.8605, 0.394], ["O", 0.9515, 0.1672, 0.7438], ["O", 0.6653, 0.238, 0.4108], ["Ba", 0.1743, 0.7455, 0.6049], ["O", 0.771, 0.6163, 0.7493], ["O", 0.5926, 0.1792, 0.7753], ["O", 0.5385, 0.6018, 0.8602], ["O", 0.1843, 0.9741, 0.8926], ["Ba", 0.6763, 0.2728, 0.6443], ["O", 0.7919, 0.6533, 0.6617], ["Ba", 0.0315, 0.6222, 0.8434], ["O", 0.4258, 0.6142, 0.9492], ["Zr", 0.0484, 0.9761, 0.8573], ["O", 0.1168, 0.1228, 0.3936], ["O", 0.2667, 0.0002, 0.6168], ["O", 0.8119, 0.0171, 0.566], ["Zr", 0.9195, 0.0448, 0.7034], ["O", 0.1778, 0.5193, 0.9621], ["Ba", 0.9353, 0.7294, 0.7175], ["O", 0.8487, 0.399, 0.6041], ["Ba", 0.975, 0.7396, 0.4482], ["O", 0.004, 0.5959, 0.5733], ["Ba", 0.3406, 0.5052, 0.8932], ["O", 0.0308, 0.1599, 0.8472], ["O", 0.5524, 0.7266, 0.6876], ["Ba", 0.3539, 0.6809, 0.7217], ["O", 0.234, 0.2263, 0.7843], ["Zr", 0.6252, 0.3509, 0.4592], ["O", 0.2089, 0.7047, 0.4228], ["O", 0.5624, 0.0705, 0.6681], ["Ba", 0.9841, 0.2954, 0.4679], ["Ba", 0.041, 0.3822, 0.7333], ["O", 0.1829, 0.4298, 0.5201], ["O", 0.4867, 0.106, 0.5958], ["Ba", 0.6037, 0.6777, 0.7978], ["Ba", 0.2199, 0.1952, 0.9224], ["O", 0.0053, 0.2879, 0.9569], ["O", 0.3673, 0.7968, 0.5746], ["O", 0.5323, 0.9912, 0.424], ["O", 0.3497, 0.2799, 0.6494], ["Zr", 0.2276, 0.4291, 0.6514], ["O", 0.1336, 0.1228, 0.9904], ["O", 0.5741, 0.4477, 0.6753], ["O", 0.302, 0.5651, 0.6262], ["O", 0.5328, 0.8214, 0.9567], ["Ba", 0.7913, 0.2618, 0.792], ["Ba", 0.5934, 0.7094, 0.4602], ["Zr", 0.151, 0.2913, 0.8278], ["O", 0.8855, 0.0962, 0.6514], ["O", 0.1369, 0.3391, 0.6053], ["O", 0.7744, 0.8167, 0.4962], ["Zr", 0.7059, 0.8931, 0.542], ["Ba", 0.7031, 0.8942, 0.6435], ["O", 0.0558, 0.9275, 0.7055], ["Zr", 0.3856, 0.0981, 0.6513], ["O", 0.4137, 0.8303, 0.7782]]}, "structure_after_r2scan": {"lattice_angstrom": [[10.88, 0.0, 0.0], [0.0, 10.88, 0.0], [0.0, 0.0, 35.692]], "sites_fractional": [["Si", 0.0232, 0.017, 0.3827], ["Si", 0.2262, 0.2308, 0.3822], ["Si", 0.9794, 0.4714, 0.3836], ["Si", 0.2666, 0.7676, 0.3828], ["Si", 0.4826, 0.9692, 0.3824], ["Si", 0.7636, 0.2744, 0.3761], ["Si", 0.5334, 0.5154, 0.381], ["Si", 0.7322, 0.7341, 0.3772], ["Si", 0.1223, 0.3724, 0.3436], ["Si", 0.3778, 0.1239, 0.3468], ["Si", 0.1276, 0.8752, 0.3439], ["Si", 0.3743, 0.6195, 0.3463], ["Si", 0.629, 0.3816, 0.3388], ["Si", 0.8754, 0.1206, 0.3445], ["Si", 0.6223, 0.8738, 0.3411], ["Si", 0.8807, 0.6221, 0.3446], ["Si", 0.998, 0.2477, 0.305], ["Si", 0.2528, 0.0022, 0.3057], ["Si", 0.0019, 0.7505, 0.3058], ["Si", 0.2493, 0.499, 0.306], ["Si", 0.4981, 0.2483, 0.3056], ["Si", 0.7498, 0.0003, 0.3049], ["Si", 0.496, 0.7451, 0.3049], ["Si", 0.7558, 0.5059, 0.3032], ["Si", 0.125, 0.125, 0.2667], ["Si", 0.375, 0.375, 0.2667], ["Si", 0.125, 0.625, 0.2667], ["Si", 0.375, 0.875, 0.2667], ["Si", 0.625, 0.125, 0.2667], ["Si", 0.875, 0.375, 0.2667], ["Si", 0.625, 0.625, 0.2667], ["Si", 0.875, 0.875, 0.2667], ["Si", 0.0, 0.0, 0.2286], ["Si", 0.25, 0.25, 0.2286], ["Si", 0.0, 0.5, 0.2286], ["Si", 0.25, 0.75, 0.2286], ["Si", 0.5, 0.0, 0.2286], ["Si", 0.75, 0.25, 0.2286], ["Si", 0.5, 0.5, 0.2286], ["Si", 0.75, 0.75, 0.2286], ["Si", 0.125, 0.375, 0.1905], ["Si", 0.375, 0.125, 0.1905], ["Si", 0.125, 0.875, 0.1905], ["Si", 0.375, 0.625, 0.1905], ["Si", 0.625, 0.375, 0.1905], ["Si", 0.875, 0.125, 0.1905], ["Si", 0.625, 0.875, 0.1905], ["Si", 0.875, 0.625, 0.1905], ["Si", 0.0, 0.25, 0.1524], ["Si", 0.25, 0.0, 0.1524], ["Si", 0.0, 0.75, 0.1524], ["Si", 0.25, 0.5, 0.1524], ["Si", 0.5, 0.25, 0.1524], ["Si", 0.75, 0.0, 0.1524], ["Si", 0.5, 0.75, 0.1524], ["Si", 0.75, 0.5, 0.1524], ["Si", 0.125, 0.125, 0.1143], ["Si", 0.375, 0.375, 0.1143], ["Si", 0.125, 0.625, 0.1143], ["Si", 0.375, 0.875, 0.1143], ["Si", 0.625, 0.125, 0.1143], ["Si", 0.875, 0.375, 0.1143], ["Si", 0.625, 0.625, 0.1143], ["Si", 0.875, 0.875, 0.1143], ["Si", 0.9983, 0.0004, 0.0749], ["Si", 0.2461, 0.2541, 0.0786], ["Si", 1.0, 0.4995, 0.0769], ["Si", 0.2559, 0.7452, 0.0733], ["Si", 0.5059, 0.9969, 0.0771], ["Si", 0.7472, 0.2509, 0.0734], ["Si", 0.4994, 0.5002, 0.0739], ["Si", 0.7425, 0.7565, 0.0775], ["Si", 0.122, 0.3732, 0.039], ["Si", 0.3757, 0.1291, 0.0441], ["Si", 0.1227, 0.8685, 0.0368], ["Si", 0.3817, 0.6214, 0.0309], ["Si", 0.619, 0.3746, 0.0332], ["Si", 0.8715, 0.1236, 0.0343], ["Si", 0.6082, 0.8613, 0.0372], ["Si", 0.8672, 0.6239, 0.0427], ["Si", 0.0253, 0.2296, 0.9997], ["Si", 0.2394, 0.023, 0.0067], ["Si", 0.9667, 0.7574, 0.0024], ["Si", 0.2597, 0.4701, 0.9981], ["Si", 0.4626, 0.2612, 0.9993], ["Si", 0.7572, 0.9679, 0.0032], ["Si", 0.5116, 0.6669, 0.9769], ["Si", 0.746, 0.5163, 0.9999], ["O", 0.2971, 0.4499, 0.7084], ["O", 0.8859, 0.5743, 0.9012], ["Ba", 0.7569, 0.0242, 0.4442], ["O", 0.5457, 0.5435, 0.7475], ["Ba", 0.3545, 0.8359, 0.8506], ["O", 0.3643, 0.0802, 0.7057], ["O", 0.3034, 0.2887, 0.8643], ["Ba", 0.5762, 0.9832, 0.7376], ["O", 0.8715, 0.367, 0.3945], ["O", 0.6089, 0.4093, 0.5781], ["Zr", 0.9998, 0.4836, 0.9368], ["O", 0.513, 0.4606, 0.4233], ["O", 0.0674, 0.4337, 0.8077], ["O", 0.2632, 0.2826, 0.4233], ["Ba", 0.2177, 0.7751, 0.9437], ["O", 0.6069, 0.9665, 0.5332], ["O", 0.5243, 0.2745, 0.4917], ["Zr", 0.9103, 0.4913, 0.6618], ["O", 0.0826, 0.4124, 0.8927], ["Ba", 0.7057, 0.2007, 0.5447], ["Ba", 0.404, 0.3045, 0.5599], ["O", 0.0864, 0.8698, 0.8135], ["O", 0.9702, 0.3451, 0.5395], ["Zr", 0.5069, 0.9909, 0.9498], ["Ba", 0.3755, 0.1118, 0.4645], ["O", 0.6258, 0.6327, 0.3905], ["Ba", 0.8313, 0.1597, 0.9098], ["O", 0.826, 0.4544, 0.9663], ["O", 0.7009, 0.2735, 0.865], ["Ba", 0.7841, 0.7783, 0.9244], ["O", 0.8946, 0.9328, 0.8838], ["O", 0.9982, 0.6902, 0.9624], ["O", 0.8116, 0.9328, 0.7223], ["O", 0.2096, 0.6876, 0.8791], ["Ba", 0.01, 0.1716, 0.6002], ["O", 0.0884, 0.4749, 0.6692], ["O", 0.8666, 0.8668, 0.9897], ["Ba", 0.5043, 0.1797, 0.8413], ["O", 0.7852, 0.2397, 0.4791], ["O", 0.7093, 0.5022, 0.4823], ["Ba", 0.2815, 0.5015, 0.446], ["O", 0.3486, 0.3516, 0.9842], ["O", 0.662, 0.6291, 0.9801], ["O", 0.7755, 0.7877, 0.4173], ["Ba", 0.2277, 0.0103, 0.7596], ["O", 0.9768, 0.968, 0.4229], ["Ba", 0.6595, 0.4727, 0.9033], ["O", 0.8443, 0.4268, 0.7084], ["O", 0.3366, 0.0671, 0.5325], ["Ba", 0.5511, 0.6145, 0.615], ["O", 0.3182, 0.9867, 0.9685], ["Zr", 0.111, 0.4489, 0.5548], ["Zr", 0.69, 0.5855, 0.712], ["Ba", 0.8018, 0.5292, 0.5534], ["O", 0.4935, 0.001, 0.8973], ["O", 0.6988, 0.003, 0.9609], ["O", 0.7326, 0.7538, 0.5844], ["Zr", 0.4395, 0.9748, 0.567], ["O", 0.0328, 0.5078, 0.4247], ["O", 0.4986, 0.1813, 0.9621], ["Ba", 0.4797, 0.3226, 0.7265], ["O", 0.3725, 0.8707, 0.3928], ["O", 0.961, 0.1776, 0.7487], ["O", 0.6787, 0.2348, 0.4114], ["Ba", 0.2132, 0.7643, 0.6011], ["O", 0.7836, 0.6397, 0.7605], ["O", 0.6046, 0.1852, 0.7774], ["O", 0.5338, 0.6068, 0.8624], ["O", 0.1858, 0.9724, 0.8902], ["Ba", 0.6747, 0.2764, 0.6397], ["O", 0.8458, 0.6609, 0.6745], ["Ba", 0.0222, 0.6253, 0.8446], ["O", 0.4597, 0.563, 0.9491], ["Zr", 0.045, 0.9757, 0.8563], ["O", 0.1221, 0.1264, 0.3935], ["O", 0.3228, 0.9824, 0.6171], ["O", 0.861, 0.0209, 0.5653], ["Zr", 0.9355, 0.0563, 0.7087], ["O", 0.1828, 0.5154, 0.9608], ["Ba", 0.9597, 0.7529, 0.7368], ["O", 0.8716, 0.3928, 0.617], ["Ba", 0.9867, 0.7438, 0.4483], ["O", 0.0578, 0.6163, 0.5632], ["Ba", 0.3347, 0.5048, 0.8933], ["O", 0.0219, 0.1608, 0.851], ["O", 0.5955, 0.7342, 0.6921], ["Ba", 0.3839, 0.6773, 0.7159], ["O", 0.2227, 0.2259, 0.7899], ["Zr", 0.6472, 0.3488, 0.4593], ["O", 0.2136, 0.7187, 0.4222], ["O", 0.5853, 0.0601, 0.6687], ["Ba", 0.0034, 0.3045, 0.4682], ["Ba", 0.094, 0.3683, 0.7395], ["O", 0.2174, 0.4242, 0.5108], ["O", 0.5201, 0.1207, 0.595], ["Ba", 0.5986, 0.6848, 0.8011], ["Ba", 0.2273, 0.1856, 0.9246], ["O", 0.005, 0.2844, 0.9571], ["O", 0.4136, 0.792, 0.5706], ["O", 0.5369, 0.0005, 0.4235], ["O", 0.3864, 0.2847, 0.6494], ["Zr", 0.266, 0.4354, 0.6531], ["O", 0.1318, 0.1202, 0.9911], ["O", 0.616, 0.4699, 0.6734], ["O", 0.3281, 0.5981, 0.6401], ["O", 0.505, 0.7996, 0.9543], ["Ba", 0.8021, 0.2851, 0.7923], ["Ba", 0.6195, 0.7022, 0.4654], ["Zr", 0.1455, 0.2936, 0.8346], ["O", 0.8936, 0.1053, 0.6566], ["O", 0.1944, 0.3695, 0.5991], ["O", 0.8085, 0.803, 0.4985], ["Zr", 0.763, 0.8804, 0.5465], ["Ba", 0.743, 0.8819, 0.651], ["O", 0.0745, 0.9421, 0.71], ["Zr", 0.4147, 0.097, 0.6522], ["O", 0.4187, 0.8426, 0.7793]]}, "definitions": "The barrier for holes is the channel's valence edge less the insulator's, and that for electrons is the insulator's conduction edge less the channel's. By our own rule, the glass's valence edge passes over one filled level for every 20 anions, which in oxides usually puts it 0.2 to 0.7 eV under the highest, and with nitrogen can put it further. Its conduction edge passes over up to as many empty levels that are spread over fewer than ten atoms.", "run_times": ["r²SCAN and HSE06 on the channel's crystal in our DFT code (8 atoms): 26 s on 16 vCPUs (Intel Xeon).", "melt, quench and vibrations of the glass with PET-MAD, 6 runs (92 atoms): 1,248 to 2,220 s each on 4 vCPUs (AMD EPYC, Intel Xeon).", "r²SCAN relaxation of the glass in our DFT code, 6 runs (92 atoms): 288 to 543 s each on 16 vCPUs (AMD EPYC, Intel Xeon).", "levels of the glass in our DFT code, once with HSE06 and twice with dielectric-dependent PBE0, 6 runs (92 atoms): 293 to 688 s each on 16 vCPUs (AMD EPYC, Intel Xeon).", "melt and quench of the insulator on the channel with PET-MAD, 10 runs (205 atoms): 508 to 1,392 s each on 16 vCPUs (AMD EPYC, Intel Xeon).", "r²SCAN relaxation of the stack in our DFT code, 10 runs (205 atoms): 138 to 370 s each on 16 vCPUs (AMD EPYC, Intel Xeon)."]}